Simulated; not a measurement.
{"formula": "Tm2Mn2O7", "space_group": "Fd-3m", "property": "band gap", "method": {"name": "HSE06, without phonons or spin–orbit coupling", "program": "our DFT code", "known_error": "In our tests on 44 magnetic insulators of 3d metals, HSE06 missed the measured gap, mostly an edge of absorption, by 0.7 eV on average, and was usually too wide."}, "notes": ["Real 4f levels can lie within the gap, and absorb light below it.", "Excitations within a partly filled d shell can absorb light far below this gap.", "The remaining notes are on the crystal's structure and ground state.", "Tm is calculated as trivalent, with its 4f electrons held in the core, so their moment and levels are left out. Its PAW file is pslibrary's, regenerated with an added f projector that was set by agreement with VASP.", "Tm's empty 4f level may really lie below the conduction band, and narrow the gap.", "r²SCAN+U can choose the wrong magnetic order, or give one to a crystal that really has none."], "values": {"band_gap_eV": 2.74, "gap_type": "direct", "valence_top_at": "Γ", "conduction_bottom_at": "Γ", "least_direct_gap_eV": 2.74, "sizes_of_the_largest_moments_within_atomic_spheres_μB": {"Mn": 2.7}}, "structure": {"origin_choice": 2, "cell": {"a": 9.812}, "sites": [["Tm", "16c", 0, 0, 0], ["Mn", "16d", 0.5, 0.5, 0.5], ["O", "8a", 0.125, 0.125, 0.125], ["O", "48f", 0.4194, 0.125, 0.125]], "relaxed_in": "r²SCAN+U (U = 1.7 eV on Mn)", "starting_structure": "a calculated one from the Materials Project"}, "ground_state": {"method": "r²SCAN+U", "program": "our DFT code", "energy_above_hull_meV_per_atom": 0, "band_gap_eV": 1.78, "magnetic_order_without_4f_moments": "ferromagnetic"}, "notes_on_the_results": {"notes": ["Both edges belong to the majority spin."]}, "run_times": {"this_property": ["Our DFT code, HSE06 single point with band energies (22 atoms, 3×3×3 k-mesh, bands at 3 k-points, spin-polarised): 2.1 min on 16 vCPUs (AMD EPYC)."]}}